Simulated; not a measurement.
{"formula": "AlN", "space_group": "Fm-3m", "property": "point defect", "of": {"defect": "Al on N's site"}, "method": {"name": "r²SCAN supercell at one k-point, searched from several starting structures in PBEsol, corrected for its size, and set against HSE06's band edges", "program": "VASP 6.6.1, with our DFT code for the band edges and the permittivity, and pydefect 0.10.1 for the correction", "known_error": "This sort of defect wasn't checked systematically, but donors' levels deeper than 0.1 eV were 0.4 eV from measured ones on average, and anion vacancies' 0.6 eV; formation energies were 0.5 eV off for Schottky and Frenkel pairs, nearly all in halides, and a like calculation of neutral oxygen vacancies was 0.8 eV off."}, "notes": ["Aligned by the mean electrostatic potential, HSE06's valence-band top lies 0.67 eV below r²SCAN's, and its conduction-band bottom 0.14 eV below r²SCAN's, whose gap is 5.53 eV with the supercell's settings. Unless it is said below, a deep level stays put while those edges move, so its depth changes by that edge's shift.", "N₂ is taken as no richer than at 1000 K and 1 bar, and all else is at 0 K.", "The remaining notes are on the crystal's structure and ground state.", "A real form can lie above another if it is made at high pressure or temperature. DFT can also misrank two forms, as r²SCAN puts rutile above anatase, and hcp Co above bcc.", "The gap in r²SCAN is typically 20 to 30% too narrow, by our tests."], "caution": "The crystal's structure or ground state is in some doubt; see the notes after the results.", "structure": {"cell": {"a": 4.038}, "sites": [["Al", "4a", 0, 0, 0], ["N", "4b", 0.5, 0.5, 0.5]], "relaxed_in": "r²SCAN", "starting_structure": "a calculated one from the Materials Project"}, "values": {"host_band_gap_eV": 6.06, "stable_charges": [4, 3, 2, 1, 0, -1, -2], "further_charges_may_be_stable": true, "transition_levels": [{"charges": "+4/+3", "above_valence_band_eV": 2.33, "below_conduction_band_eV": 3.73}, {"charges": "+3/+2", "above_valence_band_eV": 2.79, "below_conduction_band_eV": 3.27}, {"charges": "+2/+1", "above_valence_band_eV": 2.98, "below_conduction_band_eV": 3.08}, {"charges": "+1/0", "above_valence_band_eV": 3.42, "below_conduction_band_eV": 2.64}, {"charges": "0/-1", "above_valence_band_eV": 3.52, "below_conduction_band_eV": 2.54}, {"charges": "-1/-2", "above_valence_band_eV": 4.1, "below_conduction_band_eV": 1.96}], "formation_energy_with_fermi_level_at_valence_band_top_eV": {"+4": 1.96, "+3": 4.29, "+2": 7.08, "+1": 10.06, "0": 13.47, "-1": 16.99, "-2": 21.1}, "formation_energy_with_fermi_level_in_mid_gap_eV": 13.08, "growth_for_these_energies": {"favours_the_defect": "most", "chemical_potentials_from_elements_at_0_K_eV": {"Al": 0.0, "N": -2.92}, "in_equilibrium_with": ["elemental Al"]}, "opposite_growth": {"chemical_potentials_from_elements_at_0_K_eV": {"Al": -1.89, "N": -1.03}, "in_equilibrium_with": ["N₂ gas at 1000 K and 1 bar"], "adds_to_formation_energy_eV": 3.79}, "unpaired_electrons": {"+4": 0, "+3": 1, "+2": 0, "+1": 1, "0": 0, "-1": 1, "-2": 0}, "capture_of_a_carrier": {"charge_before": 2, "captures": "electron", "zero_phonon_line_eV": 3.08, "relaxation_energy_eV": 0.95, "mean_phonon_energy_meV": 76, "huang_rhys_factor": 12.5, "classical_barrier_to_nonradiative_capture_eV": 1.2, "emission_peak_if_radiative_eV": 2.13, "emission_width_at_300_K_eV": 0.67}}, "ground_state": {"method": "r²SCAN", "program": "our DFT code", "energy_above_hull_meV_per_atom": 169, "magnetic_order": "none"}, "notes_on_the_results": {"notes": ["Charges from +4 to −2 were calculated, in a supercell of 78 atoms whose images lie 9.5 Å apart. There, at one mean-value k-point, away from Γ, VASP relaxed 23 defect structures with PBEsol, and then, with r²SCAN, the best at each charge that the defect held. A relaxation stops, often at its first step in the second functional, once it is predicted to gain under 4 meV more in the first or 8 meV in the second, and that gain is counted. One that runs out of steps may have up to 50 meV left. The size correction (after Kumagai and Oba) uses a static permittivity of 17.9.", "At a charge of −2, it has 6 Al at 2.17 Å, where N had 6 Al at 2.02 Å. At a charge of −1, with one unpaired electron, it has 6 Al at 2.20 Å, where N had 6 Al at 2.02 Å. At a charge of 0, it has 6 Al at 2.14 to 2.37 Å and 3 N at 2.50 Å, where N had 6 Al at 2.02 Å, and lies 0.5 Å off the site. At a charge of +1, with one unpaired electron and 40% of the atoms' spin on three Al, it has 6 Al at 2.12 to 2.56 Å and 3 N at 2.17 to 2.39 Å, where N had 6 Al at 2.02 Å, and lies 0.8 Å off the site. At a charge of +2, it has 3 N at 2.00 to 2.39 Å and 3 Al at 2.10 to 2.19 Å, where N had 6 Al at 2.02 Å (of which 3 Al are now 2.66 to 2.79 Å away), and lies 1.0 Å off the site, and one Al atom has moved 0.7 Å away from the defect's site.", "At a charge of +2 the defect can capture an electron from the conduction-band bottom, which frees 3.08 eV. The atoms then move, and give 0.95 eV to phonons, so the emission peaks at 2.13 eV. Of that relaxation, 0.33 eV is the correction for the cell's size, mostly for the ions' polarisation beyond it. The motion and its forces are only those within the cell. By the forces that set off that motion, the phonons' mean energy is 76 meV, and so the Huang–Rhys factor is 12. That makes the band 0.63 eV wide at half its height in the cold, and 0.67 eV at 300 K. The two states' parabolas cross 1.2 eV up, which is the classical barrier to capture without light. Any error in HSE06's gap passes into these energies. Stiff modes rule the phonons' mean energy, so the Huang–Rhys factor is a lower bound. In our tests in GaN, this method's emission peaks were 0.15 to 0.9 eV too low.", "Where this defect's charge is +4 or +3, an atom has left its site, or a carrier lies some way off, so the defect has no clear centre. The size correction's point charge is then put at whichever of several places, among the defect's parts, makes the correction largest. One point charge describes so extended a defect only roughly, so those energies and their levels are less sure.", "The size correction reaches 2.5 eV, so the energy at a charge of +4 and +3 is less sure. The charges +2 and 0 are stable by 0.10 eV at most, which is within this method's error, so they may not all be stable. Its structure at a charge of +4 and +3 isn't described here, and may differ by bonds that are broken or made. No charge more positive than +4 was calculated, though it may reach one, so a level may be missing, and the formation energy too high. Only the nearest neighbours are listed, so longer bonds may be left out. HSE06 often makes so wide a gap too narrow, by a few tenths of an eV or, in the widest, by over 2 eV, so levels may lie further from one edge or both than is given, and one just inside the true gap may be missed. The edges' error also passes into the formation energies of charged states, and of those with a shallow or localised carrier.", "The remaining notes are on the crystal's structure and ground state.", "The crystal lies 169 meV per atom above another structure of this formula, a measured one (COD 9008860) in space group P6_3mc."]}, "run_times": {"this_property": ["Our DFT code, r²SCAN single point (2 atoms, 8×8×8 k-mesh): 4 s on 4 vCPUs (Intel Xeon).", "Our DFT code, HSE06 single point with band energies (2 atoms, 7×7×7 k-mesh, bands at 1 k-point): 4 s on 16 vCPUs (AMD EPYC).", "Our DFT code, r²SCAN single point with band energies (2 atoms, 10×10×10 k-mesh, bands at 4 k-points): 2 s on 4 vCPUs (AMD EPYC).", "Our DFT code, r²SCAN DFPT Γ-point phonons, permittivity and Born charges with their ground state (2 atoms, 8×8×8 k-mesh, further k-points of its own for the field's response): 5 s on 4 vCPUs (AMD EPYC).", "pydefect, finite-size charge corrections, 27 runs: 2 to 6 s each on 4 vCPUs (AMD EPYC), summing to 78 s.", "Its runs, timed or not, include those on the perfect crystal, and any on an element, but not those behind its hull of competing phases."]}}